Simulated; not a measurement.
{"property": "formation energy and charge levels of a defect in a 2D semiconductor or insulator", "host": "monolayer MoS₂ (2H)", "formula": "MoS2", "defect": "C on a site of Mo", "symbol": "C_Mo", "series": ["Atoms on a site of Mo, in monolayer MoS₂, with what is put in changing", "Monolayers with C on the site of a cation, with the host changing"], "method": "Plane-wave PAW DFT in our DFT code, on a free-standing monolayer that repeats only in its plane, with no symmetry and no vibrations. r²SCAN+rVV10 made 95 rough relaxations in a cell of 48 sites at one k-point, from different sites, remade bonds, random moves and net spins, and from the lowest neutral shapes among 120 relaxations in a learned potential. The search had no starts from the learned potential PET-MAD. In 3,051 other cases its starts gave a neutral form over 0.1 eV (4% of a typical gap) below the other first starts' in 1.0%, and such a form of another defect in 2.4%. That test covered only neutral states. r²SCAN+rVV10 relaxed the lowest few at each charge in the main cell of 108 sites at Γ, and HSE06, which has no dispersion here, relaxed the lowest few of those, and each charge's shape at the next. r²SCAN+rVV10 also tried HSE06's lowest. rev-vdW-DF2 relaxed only r²SCAN+rVV10's lowest, or failing that HSE06's. Each of these three functionals has its own lattice, which is held. Forces were brought under 0.025 eV/Å. The charges from −2 to +2 were tried. The screened hybrid is a single point on HSE06's structure. It is r²SCAN with a share of exact exchange that follows the sheet's calculated screening, from 6% at short range to 100% at long range. Spin–orbit coupling is only in the values that name it, which are single points with any moment along the normal. Each listed charge's lowest state in the main cell was tested by our DFT code's search for lower electronic states. A charged cell is corrected to a lone defect by our own form of the dielectric-slab correction (after Komsa and others, Phys. Rev. X 4, 031044), with r²SCAN+rVV10's static polarisabilities and the far atoms' potentials.", "lab_check_and_known_error": "This kind missed its lab check for levels, sites and ionisation energies, and passed it for the type of doping. The levels were measured by tunnelling in Mo and W dichalcogenides on substrates, while these sheets are free, and are themselves uncertain by 0.1 to 0.35 eV. With spin–orbit shifts added, HSE06's one-electron levels missed 21 measured depths by 0.30 eV on average (14% of the gap, against a mark of 10%), mostly by being shallower, and ordered 87% of clearly different pairs rightly. Its charge transition levels missed 12 by 0.29 eV (15%), the screened hybrid's by 0.27 (14%), and both ordered only 55% rightly. HSE06 had the measured type of doping in 24 of 26 cases, and the site, shape or spin in 10 of 14, some of them measured on thicker crystals, and two hosts' ionisation energies missed by 3% on average. Before doubtful measurements were set aside those were 25 of 29, 10 of 15 and, for three hosts, 6%. No formation energy was checked against a measurement. In r²SCAN+rVV10, and mostly in Mo and W dichalcogenides, a cell about twice as large moved formation energies and levels by 0.02 eV on average (under 1% of the mean energy or gap), though a shallow carrier's can move by 0.2. In that functional VASP repeated 49 formation energies to 0.02 eV on average (0.7% of their mean size), and 99 levels to under 0.01 eV (0.3% of the gap). In 59 cases from across this kind, a search with three times the starts found an HSE06 state that was over 0.1 eV lower (4% of a typical gap) at 10 of 195 charges, by up to 0.85 eV, though at none in a Mo or W dichalcogenide.", "definitions": "A defect counts as named while its guests stay near their sites and no other atom leaves its own by most of a bond. Other defects of the same atoms, such as swaps, weren't searched in full. Charge transition levels are thermodynamic, between the lowest shapes and spins found at each charge, and include the weakly screened energy of charging a sheet in vacuum. Of the band gaps, only the screened hybrid's and G₀W₀'s have that energy too, so a level just beyond another method's edge (a negative depth) can be inside a free sheet's gap. The screened hybrid's depths can be a few tenths of an eV too large, as its gap is mostly wider than G₀W₀'s and lacks spin–orbit coupling. A substrate or a dielectric would narrow the gap, and make donors and acceptors shallower. A carrier spreads over the cell if its mean weight on the outer half of the atoms is over 60% of that on all. A charge that is only such a carrier isn't counted, and a method that doesn't hold a charge has no value for its levels. A defect that is positive at mid-gap acts as a donor, and one that is negative as an acceptor, while a neutral one may still be a deep trap. There two charges are given where a level lies within 0.1 eV, and a neutral defect's spread carrier counts as given up. The screening length is 2π times the in-plane polarisability. One-electron levels are Kohn–Sham eigenvalues above that method's valence band, aligned by the far atoms with no charge correction. They're among the ten bands on either side of the last filled one, less those that spread over the cell. Without spin or spin–orbit coupling each holds two electrons. HSE06's solid reservoirs have r²SCAN+rVV10's cells, which are scaled to its own minimum unless they hold layers, chains or molecules. In a limit that is rich in one of the host's elements, the monolayer sets the other's, and no further compound is considered. A method in which the monolayer is unstable against its elements has no such limits. Heights count from the bent sheet, and nearest atoms are in Å from the defect's middle, with z along the normal. Moments are Hirshfeld's. A small v is a vacancy.", "notes": ["In r²SCAN+rVV10 the level to the charge +2 lies well inside the valence band, and isn't listed.", "In the screened hybrid the charge -2 is stable over less than 0.15 eV, which is within the method's error."], "host_values": {"lattice_constants_Å": {"HSE06": [3.15], "r²SCAN+rVV10": [3.172], "rev-vdW-DF2": [3.17]}, "bonds_in_HSE06_Å": {"Mo–S": [2.39]}, "band_gap_eV": {"HSE06": 2.22, "screened hybrid": 2.75, "r²SCAN+rVV10": 1.77, "rev-vdW-DF2": 1.73, "r²SCAN+rVV10 with spin–orbit coupling": 1.73, "G₀W₀ from r²SCAN, on HSE06's structure": 2.49}, "valence_band_from_the_vacuum_eV": {"HSE06": -6.38, "screened hybrid": -6.66, "r²SCAN+rVV10": -6.16, "rev-vdW-DF2": -6.16, "r²SCAN+rVV10 with spin–orbit coupling": -6.12}, "static_screening_length_in_r²SCAN+rVV10_Å": 42.2, "formation_energy_eV_per_formula_unit": {"HSE06": -2.92, "r²SCAN+rVV10": -2.78, "rev-vdW-DF2": -2.68}}, "formation_energy_when_neutral_eV": {"from graphite and bcc Mo": {"HSE06": 8.03, "r²SCAN+rVV10": 7.79, "rev-vdW-DF2": 7.39}, "on the two limits": "They are lower bounds, since a guest's own compounds with the host's elements may form first, which can raise them by several eV.", "Mo-rich, with C from graphite": {"HSE06": 8.03, "r²SCAN+rVV10": 7.79, "rev-vdW-DF2": 7.39}, "S-rich, with C from graphite": {"HSE06": 5.1, "r²SCAN+rVV10": 5.01, "rev-vdW-DF2": 4.72}}, "charge_with_the_Fermi_level_at_mid_gap": {"HSE06": "0", "screened hybrid": "0", "r²SCAN+rVV10": "0", "rev-vdW-DF2": "0"}, "charges_stable_within_the_gap": {"HSE06": [1, 0, -1], "screened hybrid": [1, 0, -1, -2]}, "charge_transition_levels": [{"transition": "(+1/0)", "from_the_vacuum_eV": {"HSE06": -6.17, "screened hybrid": -6.13, "r²SCAN+rVV10": -6.1, "rev-vdW-DF2": -6.14, "r²SCAN+rVV10 with spin–orbit coupling": -6.1}, "above_the_valence_band_eV": {"HSE06": 0.2, "screened hybrid": 0.53, "r²SCAN+rVV10": 0.06, "rev-vdW-DF2": 0.02, "r²SCAN+rVV10 with spin–orbit coupling": 0.03}, "below_the_conduction_band_eV": {"HSE06": 2.02, "screened hybrid": 2.23, "r²SCAN+rVV10": 1.71, "rev-vdW-DF2": 1.71, "r²SCAN+rVV10 with spin–orbit coupling": 1.7}}, {"transition": "(0/-1)", "from_the_vacuum_eV": {"HSE06": -5.02, "screened hybrid": -5.01, "r²SCAN+rVV10": -5.02, "rev-vdW-DF2": -5.01, "r²SCAN+rVV10 with spin–orbit coupling": -5.02}, "above_the_valence_band_eV": {"HSE06": 1.36, "screened hybrid": 1.65, "r²SCAN+rVV10": 1.14, "rev-vdW-DF2": 1.15, "r²SCAN+rVV10 with spin–orbit coupling": 1.11}, "below_the_conduction_band_eV": {"HSE06": 0.87, "screened hybrid": 1.1, "r²SCAN+rVV10": 0.63, "rev-vdW-DF2": 0.58, "r²SCAN+rVV10 with spin–orbit coupling": 0.62}}, {"transition": "(-1/-2)", "from_the_vacuum_eV": {"HSE06": -3.97, "screened hybrid": -3.96, "r²SCAN+rVV10": -4.0, "rev-vdW-DF2": -4.05, "r²SCAN+rVV10 with spin–orbit coupling": -4.0}, "above_the_valence_band_eV": {"HSE06": 2.4, "screened hybrid": 2.7, "r²SCAN+rVV10": 2.16, "rev-vdW-DF2": 2.11, "r²SCAN+rVV10 with spin–orbit coupling": 2.13}, "below_the_conduction_band_eV": {"HSE06": -0.18, "screened hybrid": 0.06, "r²SCAN+rVV10": -0.4, "rev-vdW-DF2": -0.39, "r²SCAN+rVV10 with spin–orbit coupling": -0.4}}], "agreement_of_the_methods": "HSE06, r²SCAN+rVV10 and rev-vdW-DF2 agree on the sign of the formation energy from the elements, and span 0.64 eV, or 8% of the largest. HSE06, screened hybrid, r²SCAN+rVV10 and rev-vdW-DF2 agree on its charge at mid-gap. From the vacuum, the 4 functionals' (+1/0) levels span 0.07 eV, or 3% of HSE06's gap. From the vacuum, the 4 functionals' (0/-1) levels span 0.01 eV, or 0% of HSE06's gap. From the vacuum, the 4 functionals' (-1/-2) levels span 0.09 eV, or 4% of HSE06's gap.", "states": [{"charge": 1, "method": "HSE06", "net_spin_μB": 1, "structure": "One S lies 0.83 Å inwards and 0.82 Å sideways from a site of S, with 1 C at 1.82 Å and 2 Mo at 2.47 Å. One C lies 0.94 Å along the normal and 0.19 Å sideways from a site of Mo, with 4 S at 1.83 (×2) and 1.85 (×2) Å. From it, that site's other neighbours are 2 S at 3.23 Å. Those two sites are 2.39 Å apart.", "largest_moments_μB": ["Mo 0.37", "Mo 0.36", "Mo -0.13", "Mo -0.13", "Mo 0.11", "Mo 0.10", "S 0.08"], "Bader_charges_e": ["S -0.21", "C -0.31"], "one_electron_levels_in_the_gap_eV": {"HSE06": ["1.04: up, empty, 53% on Mo, 46% on S", "2.05: up, empty, 76% on Mo, 24% on S", "2.21: up, empty, 56% on Mo, 41% on S", "0.06: down, filled, 68% on Mo, 30% on S", "0.83: down, empty, 66% on Mo, 33% on S", "1.09: down, empty, 56% on S, 43% on Mo"], "r²SCAN+rVV10 with spin–orbit coupling": ["0.06: filled", "0.44: empty", "0.60: empty", "0.65: empty", "1.57: empty", "1.67: empty"]}, "charge_correction_eV": 0.76, "nearest_atoms": ["S -0.01 0.00 -0.68", "C -0.70 0.41 0.95", "S 0.68 -0.39 1.84", "S -0.82 2.18 1.45", "S -2.30 -0.38 1.45", "Mo 0.66 -2.23 0.15", "Mo 2.26 0.54 0.15", "S -2.50 -0.50 -1.58", "S -0.82 2.41 -1.58", "S 2.22 -3.07 -1.45", "S 3.76 -0.39 -1.45", "S 2.28 2.29 -1.51", "S -0.84 -3.12 -1.51", "Mo -4.01 0.46 -0.12", "Mo -2.41 3.24 -0.12", "Mo -2.46 -2.29 -0.02", "Mo 0.75 3.28 -0.02", "S 2.30 2.39 1.60", "S -0.92 -3.19 1.60"], "next_states_found": [{"higher_by_eV": {"HSE06": 0.18}, "net_spin_μB": 1, "structure": "One C lies 0.51 Å along the normal and 1.02 Å sideways from a site of Mo, with 3 S at 1.76 (×2) and 1.78 Å and 2 Mo at 2.24 and 2.68 Å. From it, that site's other neighbours are 3 S at 2.97, 3.14 and 3.66 Å. The sheet bends by 0.2 Å across the cell."}, {"higher_by_eV": {"HSE06": 0.32}, "net_spin_μB": 3, "structure": "One S lies 0.75 Å inwards and 0.70 Å sideways from a site of S, with 1 C at 1.86 Å and 2 Mo at 2.46 Å. One C lies 0.87 Å along the normal and 0.26 Å sideways from a site of Mo, with 4 S at 1.83 and 1.85 (×3) Å. From it, that site's other neighbours are 2 S at 3.26 Å. Those two sites are 2.39 Å apart."}]}, {"charge": 0, "method": "HSE06", "net_spin_μB": 0, "structure": "One S lies 0.82 Å inwards and 0.86 Å sideways from a site of S, with 1 C at 1.82 Å and 2 Mo at 2.48 Å. One C lies 0.93 Å along the normal and 0.16 Å sideways from a site of Mo, with 4 S at 1.83 Å. From it, that site's other neighbours are 2 S at 3.19 Å. Those two sites are 2.39 Å apart.", "Bader_charges_e": ["S -0.19", "C -0.31"], "one_electron_levels_in_the_gap_eV": {"HSE06": ["0.31: filled, 66% on Mo, 33% on S", "1.25: empty, 54% on S, 45% on Mo"], "r²SCAN+rVV10 with spin–orbit coupling": ["0.32 (×2): filled", "0.80 (×2): empty"]}, "nearest_atoms": ["S -0.02 0.01 -0.69", "C -0.71 0.41 0.95", "S 0.67 -0.39 1.83", "S -0.80 2.17 1.45", "S -2.28 -0.40 1.45", "S -0.78 2.38 -1.56", "S -2.45 -0.51 -1.56", "Mo 0.62 -2.23 0.15", "Mo 2.24 0.58 0.15", "S 2.21 -3.07 -1.45", "S 3.76 -0.38 -1.45", "S 2.31 2.29 -1.51", "S -0.83 -3.14 -1.51", "Mo -2.37 3.23 -0.12", "Mo -3.99 0.43 -0.12", "Mo 0.81 3.26 0.01", "Mo -2.42 -2.33 0.01", "S -0.90 -3.22 1.62", "S 2.34 2.39 1.62"], "next_states_found": [{"higher_by_eV": {"HSE06": 0.17}, "net_spin_μB": 2, "structure": "One S lies 0.78 Å inwards and 0.70 Å sideways from a site of S, with 1 C at 1.85 Å and 2 Mo at 2.44 Å. One C lies 0.89 Å along the normal and 0.24 Å sideways from a site of Mo, with 4 S at 1.82 and 1.84 (×3) Å. From it, that site's other neighbours are 2 S at 3.23 Å. Those two sites are 2.39 Å apart."}, {"higher_by_eV": {"HSE06": 0.32}, "net_spin_μB": 0, "structure": "One C lies 0.50 Å along the normal and 1.01 Å sideways from a site of Mo, with 3 S at 1.76 Å and 2 Mo at 2.24 and 2.69 Å. From it, that site's other neighbours are 3 S at 2.98, 3.09 and 3.58 Å."}]}, {"charge": -1, "method": "HSE06", "net_spin_μB": 1, "structure": "One S lies 0.76 Å inwards and 0.74 Å sideways from a site of S, with 1 C at 1.85 Å and 2 Mo at 2.45 Å. One C lies 0.87 Å along the normal and 0.22 Å sideways from a site of Mo, with 4 S at 1.83 (×2) and 1.85 (×2) Å. From it, that site's other neighbours are 2 S at 3.22 Å. Those two sites are 2.39 Å apart.", "largest_moments_μB": ["Mo 0.21", "Mo 0.21", "S 0.16", "S 0.16", "Mo 0.10", "Mo 0.10", "S 0.06"], "Bader_charges_e": ["S -0.21", "C -0.30"], "one_electron_levels_in_the_gap_eV": {"HSE06": ["0.09: up, filled, 69% on Mo, 30% on S", "0.46: up, filled, 63% on Mo, 36% on S", "0.75: up, filled, 55% on S, 44% on Mo", "0.17 (×2): down, filled, 52% on Mo, 46% on S", "0.64: down, filled, 51% on Mo, 48% on S", "1.56: down, empty, 52% on S, 47% on Mo"], "r²SCAN+rVV10 with spin–orbit coupling": ["0.09: filled", "0.15 (×2): filled", "0.48: filled", "0.58: filled", "0.71: filled", "1.09: empty"]}, "charge_correction_eV": 0.75, "nearest_atoms": ["S 0.37 -0.22 -0.78", "C -0.37 0.22 0.86", "S 0.97 -0.56 1.81", "S -0.51 1.97 1.38", "S -1.96 -0.54 1.37", "Mo 0.94 -2.41 0.15", "Mo 2.56 0.39 0.15", "S -0.51 2.26 -1.63", "S -2.21 -0.69 -1.63", "S 2.52 -3.24 -1.45", "S 4.07 -0.57 -1.45", "S 2.60 2.11 -1.52", "S -0.52 -3.31 -1.52", "Mo -2.10 3.07 -0.13", "Mo -3.71 0.29 -0.13", "Mo -2.14 -2.49 -0.02", "Mo 1.09 3.10 -0.02", "S 2.61 2.23 1.60", "S -0.63 -3.37 1.60"], "next_states_found": [{"higher_by_eV": {"HSE06": 0.3}, "net_spin_μB": 1, "structure": "One C lies 0.47 Å along the normal and 1.00 Å sideways from a site of Mo, with 3 S at 1.76 Å and 2 Mo at 2.24 and 2.71 Å. From it, that site's other neighbours are 3 S at 2.97, 3.11 and 3.54 Å."}]}, {"charge": -2, "method": "HSE06", "net_spin_μB": 0, "structure": "One S lies 0.71 Å inwards and 0.66 Å sideways from a site of S, with 1 C at 1.86 Å and 2 Mo at 2.44 Å. One C lies 0.82 Å along the normal and 0.26 Å sideways from a site of Mo, with 4 S at 1.83 (×3) and 1.86 Å. From it, that site's other neighbours are 2 S at 3.22 Å. Those two sites are 2.39 Å apart.", "Bader_charges_e": ["S -0.20", "C -0.29"], "one_electron_levels_in_the_gap_eV": {"HSE06": ["0.24 (×2): filled, 53% on Mo, 45% on S", "0.79: filled, 50% on Mo, 49% on S", "1.09: filled, 55% on S, 44% on Mo"], "r²SCAN+rVV10 with spin–orbit coupling": ["0.27 (×4): filled", "0.76 (×2): filled", "1.01 (×2): filled"]}, "charge_correction_eV": 3.04, "nearest_atoms": ["S 0.39 -0.22 -0.83", "C -0.39 0.22 0.80", "S 0.93 -0.54 1.78", "S -0.57 1.97 1.32", "S -1.99 -0.49 1.32", "Mo 0.93 -2.39 0.14", "Mo 2.54 0.39 0.14", "S -0.56 2.30 -1.66", "S -2.27 -0.67 -1.66", "S 2.49 -3.22 -1.46", "S 4.03 -0.55 -1.46", "S 2.55 2.12 -1.52", "S -0.57 -3.27 -1.52", "Mo -2.19 3.08 -0.11", "Mo -3.76 0.35 -0.12", "Mo 1.02 3.13 -0.05", "Mo -2.20 -2.45 -0.05", "S 2.54 2.25 1.58", "S -0.68 -3.32 1.58"], "next_states_found": [{"higher_by_eV": {"HSE06": 0.73}, "net_spin_μB": 2, "structure": "One C lies 1.32 Å along the normal from a site of Mo, with 3 S at 1.74 Å. From it, that site's other neighbours are 3 S at 3.26 (×2) and 3.44 Å."}]}], "lowest_neutral_shapes_of_the_search": [{"method": "r²SCAN+rVV10, roughly, in the small cell", "above_the_lowest_eV": 0.0, "net_spin_μB": 0, "structure": "One S lies 0.81 Å inwards and 0.84 Å sideways from a site of S, with 1 C at 1.85 Å and 2 Mo at 2.48 Å. One C lies 0.93 Å along the normal and 0.18 Å sideways from a site of Mo, with 4 S at 1.85 (×3) and 1.86 Å. From it, that site's other neighbours are 2 S at 3.23 Å. Those two sites are 2.41 Å apart."}, {"method": "r²SCAN+rVV10, roughly, in the small cell", "above_the_lowest_eV": 0.16, "net_spin_μB": 0, "structure": "One C lies 0.50 Å along the normal and 1.02 Å sideways from a site of Mo, with 3 S at 1.77 (×2) and 1.79 Å and 2 Mo at 2.24 and 2.71 Å. From it, that site's other neighbours are 3 S at 3.00, 3.10 and 3.60 Å."}, {"method": "r²SCAN+rVV10, roughly, in the small cell", "above_the_lowest_eV": 0.51, "net_spin_μB": 0, "structure": "One C lies 1.52 Å along the normal from a site of Mo, with 3 S at 1.74 Å. From it, that site's other neighbours are 3 S at 3.41 (×2) and 3.65 Å."}], "run_times": ["r²SCAN+rVV10 single point in our DFT code (48 atoms): 16 s on 4 vCPUs (AMD EPYC).", "r²SCAN+rVV10 rough relaxations of the search, up to eight in turn, in our DFT code, 20 runs (48 atoms): 74 to 1,384 s each on 4 vCPUs (AMD EPYC 9755).", "relaxations with a learned potential, and not DFT (48 atoms): 3 s on one shared H100.", "r²SCAN+rVV10 single point in our DFT code, 6 runs (108 atoms): 25 to 139 s each on 16 vCPUs (AMD EPYC, AMD EPYC 9755, Intel Xeon 6975P-C).", "r²SCAN+rVV10 relaxation in our DFT code, 18 runs (108 atoms): 73 to 238 s each on 16 vCPUs (AMD EPYC 9755).", "HSE06 single point in our DFT code (108 atoms): 13 s on one H200.", "HSE06 relaxation in our DFT code, 11 runs (108 atoms): 12 to 30 s each on one H100.", "HSE06 search for a lower electronic state in our DFT code, 4 runs (108 atoms): 32 to 48 s each on one H100.", "r²SCAN+rVV10 search for a lower electronic state in our DFT code, 4 runs (108 atoms): 372 to 519 s each on 16 vCPUs (AMD EPYC 9755).", "screened hybrid single point in our DFT code (108 atoms): 22 s on one H200.", "screened hybrid single point with a search for a lower electronic state in our DFT code, 4 runs (108 atoms): 29 to 77 s each on one H100.", "rev-vdW-DF2 single point in our DFT code (108 atoms): 21 s on 16 vCPUs (AMD EPYC).", "rev-vdW-DF2 relaxation with a search for a lower electronic state in our DFT code, 4 runs (108 atoms): 63 to 244 s each on 16 vCPUs (AMD EPYC 9755, Intel Xeon 6975P-C).", "r²SCAN+rVV10 spin–orbit single point in our DFT code (108 atoms): 10 s on one H200.", "r²SCAN+rVV10 spin–orbit single point with a search for a lower electronic state in our DFT code, 4 runs (108 atoms): 16 to 31 s each on one H100."]}